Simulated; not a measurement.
{"formula": "Zr2Ni4GaAl", "space_group": "P-3m1", "property": "Bader charges", "method": {"name": "r²SCAN, with Bader's analysis of the density", "program": "our DFT code", "known_error": "In our tests on over 100 crystals, our DFT code's and VASP's mean charges of an element differed by 0.01 e in the median, and by about 0.3 e at most, in perchlorates, where our DFT code's match a calculation with all the electrons."}, "notes": ["Sites are numbered by element in the order of the structure's list, and are given only where an element's atoms differ by 0.05 e or more.", "A Bader charge is not an oxidation state: in a salt it's usually smaller, and in an alloy it also counts how the atoms share the space.", "Our own script averages the atoms' charges, and gives any maximum of the density on a bond between two like atoms of a non-metal or metalloid to those atoms.", "Electrons between the atoms, as in an electride, count as an atom's unless the density has a maximum there."], "structure": {"cell": {"a": 4.067, "c": 8.053}, "sites": [["Zr", "2d", "1/3", "2/3", 0.2495], ["Ni", "2d", "1/3", "2/3", 0.583], ["Ni", "2d", "1/3", "2/3", 0.9156], ["Ga", "1a", 0, 0, 0], ["Al", "1b", 0, 0, 0.5]], "relaxed_in": "r²SCAN", "starting_structure": "a calculated one from the Open Quantum Materials Database"}, "values": {"mean_charges_e": {"Zr": 1.65, "Ni": -1.22, "Ga": -0.01, "Al": 1.59}, "charges_of_unlike_sites_e": {"Ni1": -1.62, "Ni2": -0.82}, "mean_basin_volumes_Å3": {"Zr": 13.5, "Ni": 16.4, "Ga": 14.7, "Al": 8.0}}, "ground_state": {"method": "r²SCAN", "program": "our DFT code", "energy_above_hull_meV_per_atom": 0, "magnetic_order": "none"}, "run_times": {"this_property": ["Our DFT code, r²SCAN single point with Bader charges (8 atoms, 882 k-points): 48 s on 4 vCPUs (AMD EPYC)."]}}